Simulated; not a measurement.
{"formula": "LiCaAlN2", "space_group": "P2_1/c", "property": "electric field gradients and quadrupole couplings", "method": {"name": "r²SCAN", "program": "dft", "known_error": "In our tests on 74 crystals, 83 quadrupole couplings of various elements lay typically 10% from the measured ones, and within 25% four times in five, though small ones can be far off."}, "notes": ["The gradients are for atoms at rest. Vzz is the tensor's principal value of largest size. A coupling is the size of eQVzz/h, for the isotope's tabulated quadrupole moment Q (Stone, IAEA, INDC(NDS)-0833, 2021). A site's number counts its element's sites in the structure's order.", "The remaining notes are on the crystal's structure and ground state.", "The gap in r²SCAN is typically 20 to 30% too narrow, by our tests."], "values": {"sites": {"Li": {"Vzz_1e21_V_per_m2": 0.179, "asymmetry": 0.73, "isotope": "7Li", "quadrupole_coupling_size_MHz": 0.173, "highest_NQR_line_MHz": 0.094}, "Ca": {"Vzz_1e21_V_per_m2": -3.09, "asymmetry": 0.43, "isotope": "43Ca", "quadrupole_coupling_size_MHz": 3.05, "highest_NQR_line_MHz": 0.641}, "Al": {"Vzz_1e21_V_per_m2": -1.03, "asymmetry": 0.55, "Vzz_axis": "at 17° to its shortest bond (to N)", "isotope": "27Al", "quadrupole_coupling_size_MHz": 3.63, "highest_NQR_line_MHz": 1.04}, "N1": {"Vzz_1e21_V_per_m2": -1.48, "asymmetry": 0.74, "isotope": "14N", "quadrupole_coupling_size_MHz": 0.73, "highest_NQR_line_MHz": 0.683}, "N2": {"Vzz_1e21_V_per_m2": 1.24, "asymmetry": 0.7, "isotope": "14N", "quadrupole_coupling_size_MHz": 0.612, "highest_NQR_line_MHz": 0.565}}}, "structure": {"cell": {"a": 5.751, "b": 6.845, "c": 5.783, "beta": 90.19}, "sites": [["Li", "4e", 0.132, 0.099, 0.0913], ["Ca", "4e", 0.4723, 0.1284, 0.759], ["Al", "4e", 0.1205, 0.6397, 0.0736], ["N", "4e", 0.2116, 0.1067, 0.4344], ["N", "4e", 0.2314, 0.647, 0.3928]], "relaxed_in": "r²SCAN", "starting_structure": "a calculated one from the Materials Project"}, "ground_state": {"method": "r²SCAN", "program": "dft", "energy_above_hull_meV_per_atom": 0, "magnetic_order": "none"}, "notes_on_the_results": {"notes": ["By Löwdin's projections, Al's p orbital along the axis of Vzz holds 0.53 electrons, and the two across it 0.51 each on average. These counts move charge from anions to cations, so they compare only between sites with like neighbours, and to about 0.03 electron. In our tests an imbalance of under 0.2 electron followed the gradient poorly."]}, "run_times": {"this_property": ["r²SCAN single point with electric field gradients (20 atoms, 200 k-points): 8 s on 16 vCPUs (AMD EPYC).", "r²SCAN single point (20 atoms, 200 k-points): 9 s on 16 vCPUs (AMD EPYC).", "Together these used 4.5 vCPU-minutes."]}}